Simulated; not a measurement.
{"formula": "SrAgSb", "space_group": "P6_3/mmc", "property": "orbital make-up of the electronic states", "method": {"name": "r²SCAN+rVV10, with Löwdin's projections of the states", "program": "our DFT code", "known_error": "In our tests on 61 crystals, our DFT code and VASP agreed within 0.05 eV on a centre and 1 point on a share nine times in ten, but another choice of orbitals often changes a share by 10 to 60% of itself, and typically moves a centre by 0.1 eV, or by 0.3 for an early metal's d and 0.7 for a metal's p."}, "notes": ["Our DFT code projects the states on free atoms' orbitals, made orthogonal by Löwdin's method, and our own script averages over energy, so counts and shares are approximate.", "A shell's centre is the mean energy of the middle 80% of its filled states, over all its element's atoms, and its marks are the means around their 10% and 90% points. Its count includes its share of the bonds, so a formally empty shell has one too.", "Energies are from the valence-band top, and states are counted down to −12 eV, or −17 for Sb 5s and Sb 5p. A shell may have gaps between its marks, so its centre is a mean and needn't be a level. Weight in a distant band can pull a mark far out, and the centre too.", "The shares of the highest filled and the lowest empty state are means over any states that are degenerate with them. Those within 0.3 eV can differ, since a flatter band nearby can outweigh that state.", "The rest of the states lies in shells that aren't named, such as most elements' outer s, or in no orbital, as between the atoms. Most metals' empty p shells aren't projected on, so their neighbours' counts and shares take in part of that weight.", "The empty d shell of Sr is projected on for the shares, and not for the counts.", "The d shell of Sr is wide enough to take in part of the neighbours' states, so its weight in the filled states can be too high.", "These states are calculated without spin–orbit coupling, which would split Sb 5p, and could mix or swap the make-up of the band edges.", "The remaining notes are on the crystal's structure and ground state.", "With spin–orbit coupling a gap in r²SCAN+rVV10 is usually too narrow, so it needn't be nearer the real one than the gap without."], "caution": "The crystal's structure or ground state is in some doubt; see the notes after the results.", "structure": {"cell": {"a": 4.762, "c": 8.557}, "sites": [["Sr", "2a", 0, 0, 0], ["Ag", "2c", "1/3", "2/3", 0.25], ["Sb", "2d", "1/3", "2/3", 0.75]], "relaxed_in": "r²SCAN+rVV10", "starting_structure": "a calculated one from the Open Quantum Materials Database"}, "values": {"filled_shells": {"Ag 4d": {"electrons_per_atom": 9.9, "centre_eV": -5.51, "lower_mark_eV": -6.0, "upper_mark_eV": -4.6}, "Sb 5s": {"electrons_per_atom": 1.7, "centre_eV": -9.89, "lower_mark_eV": -10.3, "upper_mark_eV": -6.5}, "Sb 5p": {"electrons_per_atom": 4.6, "centre_eV": -2.7, "lower_mark_eV": -5.6, "upper_mark_eV": -1.4}}, "shares_within_0.3_eV_of_the_valence_band_top_percent": {"Sb 5p": 74, "Ag 4d": 12, "Sr 4d": 8, "the rest": 6}, "shares_within_0.3_eV_of_the_conduction_band_bottom_percent": {"Sr 4d": 63, "Sb 5p": 9, "Ag 4d": 5, "Sb 5s": 2, "the rest": 21}, "shares_of_the_highest_filled_state_percent": {"Sb 5p": 81, "Ag 4d": 13, "the rest": 6}, "shares_of_the_lowest_empty_state_percent": {"Sr 4d": 62, "Sb 5p": 6, "Ag 4d": 6, "Sb 5s": 3, "the rest": 23}}, "ground_state": {"method": "r²SCAN+rVV10", "program": "our DFT code", "energy_above_hull_meV_per_atom": 0, "magnetic_order": "none"}, "notes_on_the_results": {"notes": ["The remaining notes are on the crystal's structure and ground state.", "The crystal's relaxation began in space group Pnma with 12 atoms in the primitive cell, and ended within 0.03 Å of the higher symmetry of space group P6_3/mmc.", "Learned potentials relaxed some other structures of this formula and put them higher, and DFT didn't calculate them, so one may still be lower.", "In r²SCAN+rVV10, a gap as narrow as this crystal's is often half the real one, or less."]}, "run_times": {"this_property": ["Our DFT code, r²SCAN+rVV10 single point with density of states, 2 runs (6 atoms, 196 k-points, 1,372-point k-mesh for the density of states): 8 to 10 s each on 16 vCPUs (AMD EPYC).", "Of these, the runs added for the analysis of the shells (methods run: r²SCAN+rVV10) used 2.7 vCPU-minutes.", "Of these, the runs added for the analysis of the band edges (methods run: r²SCAN+rVV10) used 2.1 vCPU-minutes.", "A calculation may also rest on runs that weren't added for it."]}}